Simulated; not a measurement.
{"formula": "Sr5C4S", "space_group": "Cm", "property": "electric field gradients and quadrupole couplings", "method": {"name": "r²SCAN+rVV10", "program": "dft", "known_error": "These runs use the DFT code's usual PAW data, as the ground state did."}, "notes": ["The gradients are for atoms at rest. Vzz is the tensor's principal value of largest size. A coupling is the size of eQVzz/h, for the isotope's tabulated quadrupole moment Q (Stone, IAEA, INDC(NDS)-0833, 2021). A site's number counts its element's sites in the structure's order.", "The gradients are those of the magnetic state, whose order, uneven filling of the orbitals or slight distortion can give a site a gradient or an asymmetry that the structure's symmetry forbids. Where it makes a site's atoms differ, the largest is given. An NQR line leaves out the hyperfine field of that order, which would split it."], "caution": "Some of these results are doubtful; see the notes after them.", "structure": {"cell": {"a": 22.274, "b": 5.78, "c": 4.322, "beta": 95.74}, "sites": [["Sr", "2a", 0, 0, 0], ["Sr", "2a", 0.1889, 0, 0.2545], ["Sr", "2a", 0.4003, 0, 0.4673], ["Sr", "2a", 0.5945, 0, 0.61], ["Sr", "2a", 0.7873, 0, 0.881], ["C", "2a", 0.0744, 0, 0.5109], ["C", "2a", 0.1145, 0, 0.7404], ["C", "2a", 0.6725, 0, 0.13], ["C", "2a", 0.712, 0, 0.3627], ["S", "2a", 0.4919, 0, 0.0216]], "relaxed_in": "r²SCAN+rVV10", "starting_structure": "a calculated one from the Open Quantum Materials Database"}, "values": {"sites": {"Sr1": {"Vzz_1e21_V_per_m2": 4.43, "asymmetry": 0.74, "isotope": "87Sr", "quadrupole_coupling_size_MHz": 32.6, "highest_NQR_line_MHz": 5.19}, "Sr2": {"Vzz_1e21_V_per_m2": 3.75, "asymmetry": 0.74, "isotope": "87Sr", "quadrupole_coupling_size_MHz": 27.6, "highest_NQR_line_MHz": 4.4}, "Sr3": {"Vzz_1e21_V_per_m2": 4.7, "asymmetry": 0.23, "isotope": "87Sr", "quadrupole_coupling_size_MHz": 34.7, "highest_NQR_line_MHz": 5.76}, "Sr4": {"Vzz_1e21_V_per_m2": -1.61, "asymmetry": 0.61, "isotope": "87Sr", "quadrupole_coupling_size_MHz": 11.9, "highest_NQR_line_MHz": 1.92}, "Sr5": {"Vzz_1e21_V_per_m2": 7.62, "asymmetry": 0.76, "isotope": "87Sr", "quadrupole_coupling_size_MHz": 56.2, "highest_NQR_line_MHz": 8.91}, "C1": {"Vzz_1e21_V_per_m2": -6.63, "asymmetry": 0.02}, "C2": {"Vzz_1e21_V_per_m2": -6.95, "asymmetry": 0.07}, "C3": {"Vzz_1e21_V_per_m2": -6.95, "asymmetry": 0.03}, "C4": {"Vzz_1e21_V_per_m2": -6.71, "asymmetry": 0.01}, "S": {"Vzz_1e21_V_per_m2": 1.44, "asymmetry": 0.87, "Vzz_axis": "at 90° to its shortest bond (to Sr)", "isotope": "33S", "quadrupole_coupling_size_MHz": 2.41, "highest_NQR_line_MHz": 1.35}}}, "ground_state": {"method": "r²SCAN+rVV10", "program": "dft", "energy_above_hull_meV_per_atom": 73, "magnetic_order": "ferromagnetic", "kind_of_order_is_decided_in_this_method": false}, "notes_on_the_results": {"notes": ["At Sr1, Sr2, Sr3, Sr4, Sr5, C1, C2, C3 and C4, a coarser mesh of k-points may change the gradient by up to a quarter, or by 0.04 × 10²¹ V/m² where it is small.", "Where the asymmetry is near 1, Vzz's sign and axis say little.", "The remaining notes are on the crystal's structure and ground state.", "The magnetic order is undecided, since no order with opposed spins was tried. DFT often gives a metal weak moments that the real one lacks, so this one's may not be real."]}, "run_times": {"this_property": ["r²SCAN+rVV10 single point with electric field gradients (10 atoms, 1,600 k-points, spin-polarised): 8.1 min on 16 vCPUs (Intel Xeon).", "r²SCAN+rVV10 single point with electric field gradients on a coarser k-mesh as a check (10 atoms, 720 k-points, spin-polarised): 4.1 min on 16 vCPUs (Intel Xeon).", "Together these used 3.3 vCPU-hours."]}}